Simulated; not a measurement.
{"formula": "Ba8PtIn2", "space_group": "C2/m", "property": "plasma frequency and Fermi velocity", "method": {"name": "r²SCAN", "program": "The DFT code and BoltzTraP2 26.3.1", "known_error": "In our tests on 28 metals, its plasma frequencies missed the measured ones by 13% in the median and were mostly too high, most of all in the magnets Fe and FeSn, at 1.7 and 2.6 times the measured."}, "notes": ["BoltzTraP2 interpolated the bands from 947 irreducible k-points. The sums over the Fermi surface are at 300 K, without spin–orbit coupling. The plasma frequency is Drude's, unscreened. All electrons are taken to have one mean free path λ, which isn't calculated. Correlations that make electrons heavier are left out.", "These are the figures of the magnetic order that is given, and can change much with that order."], "caution": "The crystal's structure or ground state is in some doubt; see the notes after the results.", "structure": {"cell": {"a": 20.993, "b": 6.031, "c": 7.996, "beta": 108.59}, "sites": [["Ba", "4i", 0.095, 0, 0.4], ["Ba", "4i", 0.1486, 0, 0.9465], ["Ba", "4i", 0.286, 0, 0.7146], ["Ba", "4i", 0.4768, 0, 0.2073], ["Pt", "2a", 0, 0, 0], ["In", "4i", 0.3193, 0, 0.2984]], "relaxed_in": "r²SCAN", "starting_structure": "a calculated one from the Alexandria database"}, "values": {"plasma_frequency_eV": 1.45, "rms_fermi_velocity_1e5_m_per_s": 2.31, "resistivity_times_mean_free_path_1e-16_ohm_m2": 60.2, "lowest_plasma_frequency_eV": 1.05, "highest_plasma_frequency_eV": 1.74, "resistivity_times_mean_free_path_along_best_axis_1e-16_ohm_m2": 43.2, "resistivity_times_mean_free_path_along_worst_axis_1e-16_ohm_m2": 104, "spin_polarisation_of_current_percent": 35}, "ground_state": {"method": "r²SCAN", "program": "dft", "energy_above_hull_meV_per_atom": 64, "magnetic_order": "ferromagnetic", "kind_of_order_is_decided_in_this_method": false}, "notes_on_the_results": {"notes": ["The plasma frequency is 1.74 eV along b, 1.47 at 12° from a and 1.05 at 12° from the normal to the ab plane, with a root mean square of 1.45.", "The resistivity times λ is 43.2 × 10⁻¹⁶ Ω m² along b, 58.5 at 12° from a and 104 at 12° from the normal to the ab plane, with a harmonic mean of 60.2.", "The mean plasma frequency is 1.19 eV for the majority spin and 0.83 eV for the minority spin, which add in squares. In these sums the two spins have 0.27 and 0.38 states per eV and atom, with root-mean-square velocities of 2.94 and 1.73 × 10⁵ m/s. With one relaxation time, the current's spin polarisation is 35%, in favour of the majority spin.", "The remaining notes are on the crystal's structure and ground state.", "The magnetic order is undecided, since a rougher run with opposed spins, which are slight within the atomic spheres, ended near or below parallel spins and wasn't followed up. DFT often gives a metal weak moments that the real one lacks, so this one's may not be real."]}, "run_times": {"this_property": ["r²SCAN single point with band energies, 7 runs (11 atoms, 200 k-points, spin-polarised): from 69 s (bands at 58 k-points) to 3.4 min (bands at 947 k-points) on 16 vCPUs (Intel Xeon), summing to 17 min.", "BoltzTraP2, band interpolation and Boltzmann transport, 4 runs (11 atoms): from 4 s (15 bands, 58 irreducible k-points) to 8 s (16 bands, 947 irreducible k-points) on 4 vCPUs (AMD EPYC), summing to 21 s.", "Together these used 4.5 vCPU-hours."]}}